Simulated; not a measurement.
{"formula": "TlIBr4", "space_group": "C2/c", "property": "refractive index and optical absorption", "method": {"name": "r²SCAN+rVV10 by independent particles, moved to HSE06's gap, without excitons, local fields, phonons or spin–orbit coupling", "program": "dft", "known_error": "In our tests on 54 crystals with direct gaps over 1.2 eV, it missed the refractive index measured below the gap by 3% on average, while Abbe numbers were about a quarter too high, and absorption near the edge was often only half the measured."}, "notes": ["Local fields would lower the index and the absorption most for light polarised perpendicular to its layers. In our tests on four layered semiconductors, that index less the one within the layers was 0.2 to 0.6 too high, so a large birefringence may be half the real one, and a small one many times too small or of the wrong sign. If p, d or f levels of Tl and I form a band edge, spin–orbit coupling mixes them, which can brighten a weak or forbidden transition, though not one that parity forbids.", "The onsets share the error of HSE06's gap. In our tests on 150 semiconductors to which it gave 1 to 4 eV, HSE06 missed the measured gap by 0.3 eV on average, and was up to about 1 eV too narrow in ionic ones.", "The remaining notes are on the crystal's structure and ground state.", "The gap of a halide in r²SCAN+rVV10 is typically 25 to 35% too narrow, by our tests."], "caution": "Some of these results are doubtful; see the notes after them.", "values": {"refractive_index_at_long_wavelengths": 2.24, "electronic_permittivity": 5.03, "refractive_index_at_589_nm": 2.92, "refractive_index_at_589_nm_by_polarisation": {"nearly perpendicular to the ab plane": 2.58, "along b": 2.61, "at 5° from a": 3.49}, "birefringence_at_long_wavelengths": 0.482, "birefringence_at_589_nm": 0.911, "abbe_number": null, "onset_of_direct_absorption_at_1_per_μm_eV": 2.01, "onset_above_band_gap_eV": 0.24, "onset_of_direct_absorption_at_10_per_μm_eV": 2.24, "direct_absorption_at_589_nm_per_μm": 3.9, "efficiency_of_an_ideal_solar_cell_0.5_μm_thick_by_direct_absorption_percent": 20.4}, "structure": {"cell": {"a": 7.454, "b": 18.619, "c": 6.864, "beta": 93.91}, "sites": [["Tl", "4e", 0, 0.0509, 0.25], ["I", "4e", 0, 0.6609, 0.25], ["Br", "8f", 0.1713, 0.1615, 0.0594], ["Br", "8f", 0.2283, 0.0465, 0.5885]], "relaxed_in": "r²SCAN+rVV10", "starting_structure": "a calculated one from the Alexandria database"}, "ground_state": {"method": "r²SCAN+rVV10", "program": "dft", "energy_above_hull_meV_per_atom": 45, "magnetic_order": "none"}, "notes_on_the_results": {"notes": ["Every transition is moved up by 0.59 eV, which makes the least direct gap 1.78 eV, as in HSE06. That is also its band gap, to within 0.02 eV.", "The transition across r²SCAN+rVV10's least direct gap, at Γ, is weak: its Kane energy 2|p|²/m is 0.01 eV, as a mean over polarisations. The first transition at that point whose mean Kane energy is 1 eV or more lies 1.79 eV higher.", "The polarisations' onsets lie close together: their spread, from where one reaches 1 per μm to where all do, is 0.06 eV.", "Up to 9 eV, the mean ε₂, smoothed by 0.1 eV, has peaks of 5.2 at 2.4 eV, 3.3 at 3.6 eV, 9.5 at 4.5 eV and 3.8 at 8.0 eV.", "Light of 589 nm lies above the direct gap, so the index there is the real part of a complex one, which we haven't tested and which can change fast with the wavelength. The mean index doesn't rise from 656 nm to 486, where it is 2.61 and 1.87, so it has no Abbe number.", "Sunlight (AM1.5G) offers 20.4 mA/cm² above the band gap of 1.77 eV, of which a film 500 nm thick on a mirror, with no reflection at its front, absorbs 15.1. With only the radiative loss of a perfect absorber with that gap, a film's efficiency would be 20.4%.", "Spin–orbit coupling, which is left out, narrows the least direct gap by 0.08 eV, and may move the onsets by as much.", "The remaining notes are on the crystal's structure and ground state.", "The crystal's relaxation moved far from the starting structure."]}, "run_times": {"this_property": ["HSE06 single point with band energies (12 atoms, 32 k-points, bands at 6 k-points): 26 s on 32 vCPUs (Intel Xeon).", "r²SCAN+rVV10 single point with independent-particle optics (12 atoms, 32 k-points, 138 bands, k·p interpolation between the k-points): 1.9 min on 4 vCPUs (Intel Xeon).", "r²SCAN+rVV10 single point with independent-particle optics (12 atoms, 32 k-points, 1 k-point for the optics, 22 empty bands): 64 s on 4 vCPUs (Intel Xeon).", "Together these used 26 vCPU-minutes."]}}